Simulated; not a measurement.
{"formula": "YVRh2Bi2", "space_group": "Pmn2_1", "property": "band gap", "method": {"name": "HSE06, without phonons or spin–orbit coupling, but for the values that name the coupling", "program": "dft", "known_error": "In our tests on 13 compounds of Ru, Rh or Os without moments, to which it gave under 2.3 eV, HSE06's gap was always wider than the measured one, by 0.35 eV on average."}, "notes": ["The change that spin–orbit coupling makes to the gap is from HSE06 made self-consistent with it.", "Coordinates of k are in the reciprocal axes of the conventional cell."], "structure": {"cell": {"a": 4.567, "b": 8.941, "c": 6.383}, "sites": [["Y", "2a", 0, 0.1263, 0], ["V", "2a", 0, 0.6172, 0.0364], ["Rh", "2a", 0, 0.3959, 0.2878], ["Rh", "2a", 0, 0.8378, 0.2334], ["Bi", "2a", 0, 0.1282, 0.496], ["Bi", "2a", 0, 0.6235, 0.5517]], "relaxed_in": "r²SCAN", "starting_structure": "a calculated one from the Open Quantum Materials Database"}, "values": {"band_gap_eV": 0.9, "gap_type": "indirect", "valence_top_at": "Γ", "conduction_bottom_at": "zone-boundary point k = (0.5, 0, 0)", "least_direct_gap_eV": 1.08, "least_direct_gap_at": "Γ", "band_gap_with_spin_orbit_eV": 0.81, "least_direct_gap_with_spin_orbit_eV": 1.05}, "ground_state": {"method": "r²SCAN", "program": "dft", "energy_above_hull_meV_per_atom": 87, "band_gap_eV": 0.45, "band_gap_with_spin_orbit_eV": 0.4, "magnetic_order": "none"}, "notes_on_the_results": {"notes": ["The coupling changes the ground state's gap by at most a third, and on average narrows its direct gaps by under a third of the least one, so the bands are taken not to be inverted by it."]}, "run_times": {"this_property": ["HSE06 single point with band energies, 3 runs (12 atoms): from 24 s (24 k-points, bands at 7 k-points) to 48 s (72 k-points, bands at 7 k-points) on 16 vCPUs (AMD EPYC), summing to 1.7 min.", "HSE06+SOC single point with band energies (12 atoms, 45 k-points, bands at 3 k-points): 1.9 min on 32 vCPUs (AMD EPYC).", "Together these used 86 vCPU-minutes."]}}